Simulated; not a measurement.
{"formula": "C7H7NO3", "space_group": "P-1", "property": "Bader charges", "method": {"name": "r²SCAN+rVV10, with Bader's analysis of the density", "program": "our DFT code", "known_error": "In our tests on over 100 crystals, our DFT code's and VASP's mean charges of an element differed by 0.01 e in the median, and by about 0.3 e at most, in perchlorates, where our DFT code's match a calculation with all the electrons."}, "notes": ["Sites are numbered by element in the order of the structure's list, and are given only where an element's atoms differ by 0.05 e or more.", "A Bader charge is not an oxidation state: in a salt it's usually smaller, and in an alloy it also counts how the atoms share the space.", "Our own script averages the atoms' charges, and gives any maximum of the density on a bond between two like atoms of a non-metal or metalloid to those atoms.", "The remaining notes are on the crystal's structure and ground state.", "In a crystal of molecules, the gap in r²SCAN+rVV10 was typically 35 to 45% narrower than by G₀W₀ in our tests."], "structure": {"cell": {"a": 5.519, "b": 7.731, "c": 8.357, "alpha": 73.56, "beta": 82.41, "gamma": 89.11}, "sites": [["C", "2i", 0.0059, 0.2063, 0.2441], ["C", "2i", 0.0521, 0.5026, 0.7662], ["C", "2i", 0.0936, 0.3514, 0.2924], ["C", "2i", 0.1009, 0.0241, 0.2761], ["C", "2i", 0.1925, 0.7309, 0.8448], ["C", "2i", 0.3386, 0.8169, 0.9312], ["C", "2i", 0.4107, 0.8319, 0.3873], ["H", "2i", 0.043, 0.3662, 0.7574], ["H", "2i", 0.2457, 0.3506, 0.3612], ["H", "2i", 0.2873, 0.7281, 0.4738], ["H", "2i", 0.2968, 0.9581, 0.9233], ["H", "2i", 0.3454, 0.4694, 0.909], ["H", "2i", 0.4572, 0.7999, 0.2682], ["H", "2i", 0.4259, 0.1522, 0.5585], ["O", "2i", 0.0169, 0.9021, 0.2332], ["O", "2i", 0.2961, 0.0052, 0.3592], ["O", "2i", 0.5, 0.7394, 0.0119], ["N", "2i", 0.222, 0.5544, 0.8471]], "relaxed_in": "r²SCAN+rVV10", "starting_structure": "a measured one from the Crystallography Open Database"}, "values": {"mean_charges_e": {"C": 0.55, "H": 0.16, "O": -1.2, "N": -1.35}, "charges_of_unlike_sites_e": {"C1": 0.0, "C2": 0.41, "C3": -0.02, "C4": 1.64, "C5": 0.41, "C6": 1.0, "C7": 0.39, "H1": 0.18, "H2": 0.08, "H3": 0.05, "H4": 0.11, "H5": 0.53, "H6": 0.09, "H7": 0.07, "O1": -1.24, "O2": -1.15, "O3": -1.21}, "mean_basin_volumes_Å3": {"C": 9.1, "H": 5.6, "O": 16.1, "N": 13.7}}, "ground_state": {"method": "r²SCAN+rVV10", "program": "our DFT code", "energy_above_hull_meV_per_atom": 243, "magnetic_order": "none"}, "notes_on_the_results": {"notes": ["The basins leave out 3% of the cell, where the density is under 0.001 electrons per bohr³.", "The remaining notes are on the crystal's structure and ground state.", "Its volume ends 5% smaller than in the measured structure from which it began. The calculation leaves out thermal and zero-point expansion."]}, "run_times": {"this_property": ["Our DFT code, r²SCAN+rVV10 single point with Bader charges (36 atoms, 120 k-points): 19 s on 16 vCPUs (AMD EPYC)."]}}